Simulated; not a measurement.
{"formula": "Sc4Co2RuSn", "space_group": "R-3m", "property": "magnetocrystalline anisotropy and orbital moments", "method": {"name": "r²SCAN with spin–orbit coupling, in the projected form, by second variation, summed by tetrahedra", "program": "dft", "known_error": "On 20 ferromagnetic metals in our tests, given their measured structures and orders, it had the measured easy direction for 16 and the anisotropy constant within a factor of two for 10, but another order can reverse its sign. r²SCAN has no unique form for spins that can tilt. On 60 random magnets with small cells, in the DFT code but with smearing, older PAW data and coarser k-meshes, the spin–orbit part in its multicollinear form, which we trust less, differed from the projected form's by a median of 21%, and had the other sign for 6. In the projected form, second variation came within 10% of self-consistent runs for 56 of the 58 of those that had both."}, "notes": ["In the calculated order, spins are opposed in all of the Co–Co pairs at 4.59 Å and in none at 4.65 Å. The real crystal's pattern can be another.", "The anisotropy is for 0 K, and includes the dipolar energy. We haven't tested the orbital moments against measurements.", "An element's sites are numbered as they come in the structure.", "The remaining notes are on the crystal's structure and ground state.", "r²SCAN puts the magnetic metals Cr, Fe and Co too low in energy beside many of their compounds, so one that has been made can seem unstable, most of all where that element is among its competing phases.", "r²SCAN can give a metal moments that are too large, or that the real one lacks, and can choose the wrong order."], "structure": {"cell": {"a": 4.645, "c": 22.868}, "sites": [["Sc", "6c", 0, 0, 0.1153], ["Sc", "6c", 0, 0, 0.3681], ["Co", "6c", 0, 0, 0.2482], ["Ru", "3a", 0, 0, 0], ["Sn", "3b", 0, 0, 0.5]], "relaxed_in": "r²SCAN", "starting_structure": "a calculated one from the Alexandria database"}, "values": {"anisotropy_constant_MJ_per_m3": 0.13, "anisotropy_energy_meV_per_magnetic_atom": 0.056, "easy_axis": "c", "direction_is_clear_of_the_k_point_error": true, "orbital_moments_μB": {"spins along c": {"Sc1": -0.006, "Sc2": -0.009, "Co": 0.058, "Ru": 0.013}, "spins along a": {"Sc1": -0.002, "Sc2": -0.005, "Co": 0.058, "Ru": 0.016}}}, "ground_state": {"method": "r²SCAN", "program": "dft", "energy_above_hull_meV_per_atom": 31, "magnetic_order": "antiferromagnetic"}, "notes_on_the_results": {"notes": ["Spin–orbit coupling is added to the collinear state by second variation. In r²SCAN the spin moments within atomic spheres are Sc1 ±0.14, Sc2 ±0.18, Co ±1.62, Ru ±0.34 μB. The magnetic atoms are taken to be those of Co.", "The easy axis is c. Spins at right angles to it, along a, cost 0.056 meV per magnetic atom more, so K = 0.126 MJ/m³, to within about 0.015 from the k-points and how they are summed.", "In meV per magnetic atom, the energy along a less that along c is made of +0.058 from spin–orbit coupling in second variation with smearing, +0.000 from removing the smearing and −0.002 from the dipolar fields between the atoms (without a sample's shape). Half the change in each element's spin–orbit energy is Sc −0.014, Co +0.033, Ru +0.065, Sn −0.024. That splits what two elements cause together equally between them, and would add up to the first part if second order were exact.", "Orbital moments are means over a site's atoms, projected on orthogonalised (Löwdin) atomic orbitals, in second variation, and positive where parallel to the atom's spin.", "The dipolar part is summed over the spin density of the run without spin–orbit coupling. It leaves out each atom's field on itself, taking an atom to be all the points that lie nearest to it. With touching spheres as the atoms, it would be −0.003 meV per magnetic atom, in place of −0.002.", "In its projected form, r²SCAN sees the spin density only along the direction that is being tested, so a tilt of the spins away from that direction has no exchange field.", "The finest k-mesh has 1,024 points. The directions' energies are summed on it by tetrahedra, which have no smearing but converge more slowly with the k-mesh. The density, the spin and orbital moments and the elements' shares have a Gaussian smearing of 0.1 eV. The PAW data and the cutoff, of 561 eV, are the defaults of the DFT code."]}, "run_times": {"this_property": ["r²SCAN single point (16 atoms, 128 k-points, spin-polarised): 21 s on 4 vCPUs (Intel Xeon).", "NumPy and SciPy, dipolar sum over the spin density: 7 s on 4 vCPUs (Intel Xeon).", "r²SCAN single point with force-theorem magnetic anisotropy, continued from the converged state, 2 runs (16 atoms, 128 k-points, spin-polarised): 95 s and 4.3 min (1,024-point k-mesh for the non-self-consistent bands) on 4 vCPUs (Intel Xeon).", "Together these used 25 vCPU-minutes."]}}